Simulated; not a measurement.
{"formula": "CsErZnSe3", "space_group": "Cmcm", "property": "the band gap in the modified Becke–Johnson potential, a semilocal stand-in for a hybrid", "method": {"name": "the mBJ potential, starting from the crystal as relaxed in r²SCAN+rVV10", "program": "VASP 6.6.1", "run_in": "mBJ", "in_general": "Tran and Blaha's potential (2009) is made for gaps. It is self-consistent on the ground state's structure and magnetic order, without spin–orbit coupling. In our tests against measured gaps, it erred by 0.2 eV without bias for 29 common s–p semiconductors, where r²SCAN was 0.55 too low. mBJ averaged 0.7 too low for wide-gap insulators, 0.4 for empty d shells and 1.3 for copper(I). Open d shells can be far off. VASP gives the potential and its levels, and our own scripts find the band edges.", "caveats": ["The authors of mBJ fitted its two parameters to the measured band gaps of 23 solids, and this crystal may have been among them.", "Our PAW files hold the 4f electrons of Er in the core, as those of a trivalent ion, so its 4f moments and levels are left out unless a method treats that shell by name."]}, "structure": {"cell": {"a": 4.092, "b": 15.799, "c": 10.8}, "sites": [["Cs", "4c", 0, 0.2587, 0.25], ["Er", "4a", 0, 0, 0], ["Zn", "4c", 0, 0.5407, 0.25], ["Se", "4c", 0, 0.946, 0.25], ["Se", "8f", 0, 0.3817, 0.5564]], "relaxed_in": "r²SCAN+rVV10", "starting_structure": "a measured one from the Crystallography Open Database"}, "values": {"band_gap_in_mBJ_in_eV": 3.1, "excess_of_the_least_direct_gap_over_the_band_gap_in_mBJ_in_eV": 0.08}, "notes_on_the_results": {"notes": ["Band gap in mBJ, by VASP, on the structure that r²SCAN+rVV10 gave: 3.10 eV, indirect, from Γ to the zone-boundary point k = (0, 1, 0). The least direct gap is 3.17 eV, at the zone-boundary point k = (0, 1, 0). Here k is in the reciprocal axes of the conventional cell.", "The potential's strength c, which follows from the cell's mean of |∇ρ|/ρ, is 1.27. Becke and Johnson's own potential has c = 1.", "Band gap in r²SCAN+rVV10 itself, by our DFT code in the ground state: 2.57 eV, indirect, from Γ to the zone-boundary point k = (0, 1, 0)."]}, "run_times": {"this_calculation": ["VASP, mBJ ground state and band-edge search (12 atoms, 48 k-points): 2.6 min on 16 vCPUs (Intel Xeon)."]}}